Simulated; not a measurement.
{"formula": "MnSb4SeS6", "space_group": "C2/m", "property": "refractive index and optical absorption", "method": {"name": "r²SCAN+rVV10 by independent particles, moved to HSE06's gap, without excitons, local fields, phonons or spin–orbit coupling", "program": "dft", "known_error": "We have no test on magnets, and in our tests on 54 other crystals with direct gaps over 1.2 eV, it missed the refractive index measured below the gap by 3% on average."}, "notes": ["Spin–orbit coupling, which is left out, narrows the band gap by an estimated 0.13 eV, and may move the onsets by as much.", "The onsets share the error of HSE06's gap. In our tests on eight chalcogenides of divalent manganese, HSE06 missed the measured gap by 0.3 eV on average, and was about 1 eV too narrow in the one oxide.", "The remaining notes are on the crystal's structure and ground state.", "A non-collinear magnetic order, of which none was calculated, may be lower.", "Without a U, the gap in r²SCAN+rVV10 of a compound with moments on an open d shell can be several times too narrow.", "With spin–orbit coupling a gap in r²SCAN+rVV10 is usually too narrow, so it needn't be nearer the real one than the gap without.", "r²SCAN+rVV10 can choose the wrong magnetic order, or give one to a crystal that really has none."], "values": {"refractive_index_at_long_wavelengths": 3.81, "electronic_permittivity": 14.5, "refractive_index_at_589_nm": 4.13, "refractive_index_at_589_nm_by_polarisation": {"along b": 4.16, "at 10° from c": 3.77, "at 26° from a": 4.53}, "birefringence_at_long_wavelengths": 1.016, "birefringence_at_589_nm": 0.753, "abbe_number": null, "onset_of_direct_absorption_at_1_per_μm_eV": 1.15, "onset_above_band_gap_eV": 0.14, "onset_of_direct_absorption_at_10_per_μm_eV": 1.53, "direct_absorption_at_589_nm_per_μm": 33, "efficiency_of_an_ideal_solar_cell_0.5_μm_thick_by_direct_absorption_percent": 28.2}, "structure": {"cell": {"a": 12.874, "b": 3.909, "c": 11.935, "beta": 105.19}, "sites": [["Mn", "2a", 0, 0, 0], ["Sb", "4i", 0.1269, 0, 0.4301], ["Sb", "4i", 0.3271, 0, 0.1532], ["Se", "2d", 0, 0.5, 0.5], ["S", "4i", 0.0327, 0, 0.8068], ["S", "4i", 0.2529, 0, 0.6331], ["S", "4i", 0.3502, 0, 0.9528]], "relaxed_in": "r²SCAN+rVV10", "starting_structure": "a calculated one, made by putting other elements into a structure from the Materials Project or the Crystallography Open Database and relaxing it with the learned potential PET-OMat"}, "ground_state": {"method": "r²SCAN+rVV10", "program": "dft", "energy_above_hull_meV_per_atom": 27, "magnetic_order": "antiferromagnetic"}, "notes_on_the_results": {"notes": ["Every transition is moved up by 0.26 eV, which makes the least direct gap 1.01 eV, as in HSE06. That is also its band gap.", "The transition across r²SCAN+rVV10's least direct gap is allowed: its Kane energy 2|p|²/m is 1.37 eV, as a mean over polarisations.", "Some polarisation reaches 1 per μm at 1.04 eV, and at 1.44 eV all of them do, a spread of 0.39 eV. The first polarisation lies at 21° from a and the last nearly perpendicular to the ab plane, 79° apart.", "Up to 8 eV, the mean ε₂, smoothed, has a peak of 16 at 3.7 eV.", "Light of 589 nm lies above the direct gap, so the index there is the real part of a complex one, which we haven't tested and which can change fast with the wavelength. The mean index doesn't rise from 656 nm to 486, where it is 4.48 and 3.97, so it has no Abbe number.", "Sunlight (AM1.5G) offers 47.6 mA/cm² above the band gap of 1.01 eV, of which a film 500 nm thick on a mirror, with no reflection at its front, absorbs 42.6. With only the radiative loss of a perfect absorber with that gap, a film's efficiency would be 28.2%.", "In a magnet one shift for all transitions is crude, and those within an ion's own shell, which colour many such crystals, are missing. Local fields would lower the index and the absorption most for light polarised perpendicular to its layers. In our tests on four layered semiconductors, that index less the one within the layers was 0.2 to 0.6 too high, so a large birefringence may be half the real one, and a small one many times too small or of the wrong sign. If p, d or f levels of Sb form a band edge, spin–orbit coupling mixes them, which can shrink the spread between polarisations."]}, "run_times": {"this_property": ["HSE06 single point with band energies (24 atoms, 20 k-points, bands at 5 k-points, spin-polarised): 1.9 min on 32 vCPUs (AMD EPYC).", "PBEsol+U single point (24 atoms, 10 k-points, spin-polarised): 13 s on 4 vCPUs (AMD EPYC).", "HSE06 single point (24 atoms, 20 k-points, spin-polarised): 5.3 min on 32 vCPUs (AMD EPYC).", "r²SCAN+rVV10 single point with independent-particle optics, 2 runs (24 atoms, 96 k-points, spin-polarised): 63 s (1 k-point for the optics, 46 empty bands) and 30 min (116 empty bands) on 16 vCPUs (AMD EPYC).", "Together these used 12 vCPU-hours."]}}